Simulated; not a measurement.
{"formula": "Sr2CaO3", "space_group": "Fddd", "property": "Raman spectrum", "method": {"name": "harmonic modes at Γ, from force constants, Born charges and Raman tensors by perturbation theory in r²SCAN, with Placzek's formula for a powder's areas at 532 nm and 300 K, off resonance", "program": "The DFT code, with our own scripts for the modes, their symmetries and their areas", "known_error": "In our tests on 40 insulators, half of 110 measured Raman lines were met within 1.4%, and nine in ten within 7%; the line of largest area was the one that is measured strongest in 8 of 10 crystals (whose spectra we took from memory), and no efficiency was set against a measured one."}, "notes": ["Strongest means of largest area. Widths aren't calculated, and a narrow line may stand taller.", "Only a few kinds of bond are examined in naming a mode's motion, so it may also stretch others.", "The remaining notes are on the crystal's structure and ground state.", "The gap in r²SCAN is typically 20 to 30% too narrow, by our tests."], "values": {"lines_allowed_by_symmetry": 36, "strongest_line_cm-1": 424, "strongest_line_percent_of_area": 29, "strongest_line_efficiency_1e-9_per_cm_per_sr": 1.8, "total_efficiency_1e-9_per_cm_per_sr": 6.1, "lines": [{"frequency_cm-1": 94, "symmetry": "B3g", "area_percent_of_strongest": "<1", "kinetic_energy_and_motion": "Sr 91%"}, {"frequency_cm-1": 102, "symmetry": "B2g", "area_percent_of_strongest": "<1", "kinetic_energy_and_motion": "Sr 91%"}, {"frequency_cm-1": 120, "symmetry": "B3g", "area_percent_of_strongest": 11, "kinetic_energy_and_motion": "Sr 95%"}, {"frequency_cm-1": 124, "symmetry": "B2g", "area_percent_of_strongest": 19, "kinetic_energy_and_motion": "Sr 80%, Ca 19%"}, {"frequency_cm-1": 128, "symmetry": "B1g", "area_percent_of_strongest": "<1", "kinetic_energy_and_motion": "Sr 94%"}, {"frequency_cm-1": 132, "symmetry": "Ag", "area_percent_of_strongest": 64, "kinetic_energy_and_motion": "Sr 95%"}, {"frequency_cm-1": 142, "symmetry": "B2g", "area_percent_of_strongest": 2, "kinetic_energy_and_motion": "Sr 79%, Ca 20%"}, {"frequency_cm-1": 151, "symmetry": "B3g", "area_percent_of_strongest": 4, "kinetic_energy_and_motion": "Sr 66%, Ca 28%"}, {"frequency_cm-1": 154, "symmetry": "B1g", "area_percent_of_strongest": "<1", "kinetic_energy_and_motion": "Sr 83%"}, {"frequency_cm-1": 159, "symmetry": "B3g", "area_percent_of_strongest": "<1", "kinetic_energy_and_motion": "Sr 97%"}, {"frequency_cm-1": 180, "symmetry": "Ag", "area_percent_of_strongest": 9, "kinetic_energy_and_motion": "Sr 97%"}, {"frequency_cm-1": 191, "symmetry": "B1g", "area_percent_of_strongest": "<1", "kinetic_energy_and_motion": "Ca 81%"}, {"frequency_cm-1": 195, "symmetry": "B2g", "area_percent_of_strongest": "<1", "kinetic_energy_and_motion": "Sr 64%, Ca 33%"}, {"frequency_cm-1": 213, "symmetry": "B3g", "area_percent_of_strongest": "<1", "kinetic_energy_and_motion": "Ca 78%; stretches Ca–O"}, {"frequency_cm-1": 218, "symmetry": "B2g", "area_percent_of_strongest": "<1", "kinetic_energy_and_motion": "Ca 50%, Sr 40%; stretches Ca–O"}, {"frequency_cm-1": 231, "symmetry": "B3g", "area_percent_of_strongest": "<1", "kinetic_energy_and_motion": "O 91%; stretches Sr–O and Ca–O"}, {"frequency_cm-1": 234, "symmetry": "Ag", "area_percent_of_strongest": 10, "kinetic_energy_and_motion": "Ca 78%, O 15%; stretches Ca–O"}, {"frequency_cm-1": 248, "symmetry": "B3g", "area_percent_of_strongest": 4, "kinetic_energy_and_motion": "O 62%, Ca 26%; stretches Ca–O and Sr–O"}, {"frequency_cm-1": 249, "symmetry": "B2g", "area_percent_of_strongest": "<1", "kinetic_energy_and_motion": "Ca 40%, O 34%, Sr 25%; stretches Ca–O"}, {"frequency_cm-1": 255, "symmetry": "B1g", "area_percent_of_strongest": 1, "kinetic_energy_and_motion": "O 96%; stretches Sr–O"}, {"frequency_cm-1": 261, "symmetry": "B2g", "area_percent_of_strongest": 40, "kinetic_energy_and_motion": "O 87%; stretches Ca–O and Sr–O"}, {"frequency_cm-1": 264, "symmetry": "Ag", "area_percent_of_strongest": 10, "kinetic_energy_and_motion": "O 100%; stretches Sr–O and Ca–O"}, {"frequency_cm-1": 279, "symmetry": "B2g", "area_percent_of_strongest": 2, "kinetic_energy_and_motion": "O 85%; stretches Sr–O"}, {"frequency_cm-1": 284, "symmetry": "B3g", "area_percent_of_strongest": 2, "kinetic_energy_and_motion": "O 47%, Ca 36%, Sr 17%"}, {"frequency_cm-1": 289, "symmetry": "B1g", "area_percent_of_strongest": 1, "kinetic_energy_and_motion": "O 98%; stretches Sr–O"}, {"frequency_cm-1": 303, "symmetry": "B2g", "area_percent_of_strongest": 1, "kinetic_energy_and_motion": "O 85%"}, {"frequency_cm-1": 313, "symmetry": "Ag", "area_percent_of_strongest": 2, "kinetic_energy_and_motion": "O 86%; stretches Sr–O"}, {"frequency_cm-1": 314, "symmetry": "B3g", "area_percent_of_strongest": 1, "kinetic_energy_and_motion": "O 84%; stretches Sr–O"}, {"frequency_cm-1": 323, "symmetry": "B3g", "area_percent_of_strongest": 1, "kinetic_energy_and_motion": "O 95%; stretches Sr–O"}, {"frequency_cm-1": 325, "symmetry": "B2g", "area_percent_of_strongest": "<1", "kinetic_energy_and_motion": "O 98%; stretches Sr–O"}, {"frequency_cm-1": 345, "symmetry": "B1g", "area_percent_of_strongest": 2, "kinetic_energy_and_motion": "O 100%; stretches Sr–O"}, {"frequency_cm-1": 356, "symmetry": "B2g", "area_percent_of_strongest": 2, "kinetic_energy_and_motion": "O 86%; stretches Sr–O"}, {"frequency_cm-1": 381, "symmetry": "Ag", "area_percent_of_strongest": 50, "kinetic_energy_and_motion": "O 99%; stretches Sr–O"}, {"frequency_cm-1": 424, "symmetry": "Ag", "area_percent_of_strongest": 100, "kinetic_energy_and_motion": "O 100%; stretches Sr–O"}, {"frequency_cm-1": 438, "symmetry": "B1g", "area_percent_of_strongest": 7, "kinetic_energy_and_motion": "O 97%; stretches Sr–O"}, {"frequency_cm-1": 458, "symmetry": "B1g", "area_percent_of_strongest": "<1", "kinetic_energy_and_motion": "O 89%; stretches Sr–O"}], "optical_modes_by_where_symmetry_allows_them": {"Raman": "7Ag + 8B1g + 11B2g + 10B3g", "infrared": "7B1u + 10B2u + 9B3u", "neither Raman nor infrared": "7Au"}, "mean_electronic_permittivity": 3.53}, "structure": {"origin_choice": 2, "cell": {"a": 7.134, "b": 10.085, "c": 21.387}, "sites": [["Sr", "16g", 0.125, 0.125, 0.041], ["Sr", "16g", 0.125, 0.125, 0.3761], ["Ca", "16g", 0.125, 0.125, 0.5419], ["O", "16e", 0.386, 0.125, 0.125], ["O", "32h", 0.1197, 0.3693, 0.7109]], "relaxed_in": "r²SCAN", "starting_structure": "a calculated one from the Alexandria database"}, "ground_state": {"method": "r²SCAN", "program": "dft", "energy_above_hull_meV_per_atom": 26, "magnetic_order": "none"}, "notes_on_the_results": {"notes": ["In the vibration at 424 cm⁻¹, with the largest move of an atom taken as 0.1 Å, the first-order changes of length include +0.02 to +0.06 Å for Ca–O (2.46 Å long) and −0.08 to +0.07 Å for Sr–O (2.50 to 2.60 Å long, and changing most at 2.50).", "For the three strongest lines, the sites with at least 15% of the kinetic energy are: O2 (68%) and O1 (32%) in the Ag line at 424 cm⁻¹; Sr2 (82%) in the Ag line at 132 cm⁻¹; O2 (94%) in the Ag line at 381 cm⁻¹. An element's sites are numbered in the structure's order.", "A separate calculation of its harmonic spectrum, by frozen waves, found no imaginary mode at its own wavevectors."]}, "run_times": {"this_property": ["r²SCAN DFPT Γ-point phonons, permittivity and Born charges with their ground state (24 atoms, 32 k-points, further k-points of its own for the field's response): 2.1 min on 4 vCPUs (AMD EPYC 9R45).", "r²SCAN DFPT Raman tensors and χ⁽²⁾ with their ground state (24 atoms, 9 k-points, 144-point k-mesh for the density and further k-points of its own for the field's response): 4.8 min on 16 vCPUs (Intel Xeon).", "Together these used 84 vCPU-minutes."]}}